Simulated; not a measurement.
{"formula": "ZnSe", "space_group": "P6_3mc", "property": "Seebeck coefficient against doping and temperature", "of": {"carriers": "electrons"}, "method": {"name": "Boltzmann equation at a constant relaxation time, on r²SCAN's bands with spin–orbit coupling", "program": "The DFT code and BoltzTraP2 26.3.1", "known_error": "In our only tests with gaps over 1 eV in r²SCAN, on three oxides and TiCoSb, whose gaps reach 2.2 eV, it fell short of all 14 measured coefficients, typically by a third. Our checks add no k-points between the lines that a note describes, so a value can occasionally be off by several times what they show, above all where many bands cross near an edge, as in a supercell."}, "notes": ["Each mass is that of one parabolic band with as many electrons and the same conductivity or Seebeck coefficient.", "The values without an axis are for grains of all orientations side by side.", "While one sign of carrier conducts, the coefficient depends on how the relaxation time changes with energy, and not on its length. The second set of values has scattering in proportion to the density of states, which in doped crystals missed measurements by more, nearly always falling short, and sometimes had the wrong sign.", "The highest power factor is sought among the dopings of 10¹⁷ to 10²¹ per cm³ that give the coefficient the carriers' own sign, and leave the Fermi level within 0.5 eV of the gap.", "Doping only moves the Fermi level in the static crystal's bands, which is crude at 10²¹ per cm³. Phonon drag and polarons are left out, and whether the crystal can be so doped or so heated isn't calculated.", "The remaining notes are on the crystal's structure and ground state.", "A crystal with this formula and space group has been made, but this one began from another, predicted structure, and needn't have the same arrangement of atoms.", "The gap in r²SCAN is typically 20 to 30% too narrow, by our tests."], "structure": {"cell": {"a": 4.005, "c": 19.65}, "sites": [["Zn", "2a", 0, 0, 0], ["Zn", "2b", "1/3", "2/3", 0.1669], ["Zn", "2b", "1/3", "2/3", 0.8333], ["Se", "2a", 0, 0, 0.1251], ["Se", "2b", "1/3", "2/3", 0.2917], ["Se", "2b", "1/3", "2/3", 0.9581]], "relaxed_in": "r²SCAN", "starting_structure": "a calculated one from the Alexandria database"}, "values": {"net_doping_per_cm3": [1e+18, 1e+19, 1e+20, 1e+21], "seebeck_coefficient_microvolt_per_K": {"300 K": [-234, -82, -22, null], "600 K": [-323, -146, -44, null], "900 K": [-379, -193, -65, null]}, "seebeck_coefficient_with_scattering_by_density_of_states_microvolt_per_K": {"300 K": [-188, -49, -6, null], "600 K": [-270, -98, -12, null], "900 K": [-320, -137, -20, null]}, "seebeck_coefficient_by_axis_microvolt_per_K": {"a": {"300 K": [-234, -82, -22, null], "600 K": [-323, -145, -44, null], "900 K": [-379, -193, -65, null]}, "c": {"300 K": [-234, null, null, null], "600 K": [-323, -146, null, null], "900 K": [-379, -193, null, null]}}, "conductivity_over_relaxation_time_1e18_per_ohm_m_s": {"300 K": [0.21, 1.9, 14, null], "600 K": [0.19, 1.8, 13, null], "900 K": [0.18, 1.7, 13, null]}, "conductivity_over_relaxation_time_by_axis_1e18_per_ohm_m_s": {"a": {"300 K": [0.21, 1.9, 13, null], "600 K": [0.19, 1.8, 13, null], "900 K": [0.18, 1.7, 13, null]}, "c": {"300 K": [0.21, 2.0, null, null], "600 K": [0.2, 1.9, null, null], "900 K": [0.19, 1.8, null, null]}}, "undoped_seebeck_coefficient_microvolt_per_K": {"900 K": -750}, "undoped_seebeck_coefficient_with_scattering_by_density_of_states_microvolt_per_K": {"900 K": -984}, "undoped_seebeck_coefficient_by_axis_microvolt_per_K": {"a": {"900 K": -729}, "c": {"900 K": -792}}, "undoped_conductivity_over_relaxation_time_1e18_per_ohm_m_s": {"900 K": 7.9e-05}, "undoped_conductivity_over_relaxation_time_by_axis_1e18_per_ohm_m_s": {"a": {"900 K": 7.8e-05}, "c": {"900 K": 7.9e-05}}, "undoped_carriers_of_each_sign_per_cm3": {"900 K": 380000000000000.0}, "fermi_level_above_the_conduction_band_bottom_eV": {"300 K": [0.0, 0.12, 0.48, null], "600 K": [-0.06, 0.1, 0.47, null], "900 K": [-0.14, 0.07, 0.46, null]}, "conductivity_mass_in_electron_masses": {"300 K": [0.14, 0.15, 0.21, null], "600 K": [0.14, 0.15, 0.21, null], "900 K": [0.16, 0.16, 0.21, null]}, "seebeck_mass_in_electron_masses": {"300 K": [0.13, 0.13, 0.16, null], "600 K": [0.13, 0.14, 0.16, null], "900 K": [0.14, 0.14, 0.16, null]}, "highest_power_factor_over_relaxation_time_1e10_W_per_m_K2_s": {"300 K": 1.4, "600 K": 3.9, "900 K": 7.0}, "doping_at_that_power_factor_per_cm3": {"300 K": 4e+18, "600 K": 1e+19, "900 K": 2e+19}, "seebeck_coefficient_at_that_power_factor_microvolt_per_K": {"300 K": -133, "600 K": -136, "900 K": -135}, "gap_of_these_bands_eV": 1.76}, "ground_state": {"method": "r²SCAN", "program": "dft", "energy_above_hull_meV_per_atom": 0, "magnetic_order": "none"}, "notes_on_the_results": {"notes": ["The bands have a gap of 1.76 eV, against a gap of 1.88 eV without spin–orbit coupling.", "The sums count the calculated bands' states within 1.2 eV of the band edges, with BoltzTraP2's limit on the Fermi function's argument (fd._FD_XMAX) set to 60. For the second set, our script finds the mean squared velocity at each energy in bins of 0.005 meV, on up to eight randomly shifted k-meshes.", "BoltzTraP2 interpolated the bands from 138 k-points that symmetry leaves distinct, and misses further points near the edges by about 2 meV. The crystal's lattice planes lie up to 19.7 Å apart, so each k-point near a band edge was put on a line of 16 across the zone, at right angles to those planes. As a check, the sums were repeated with lines of half as many, and with a Fourier series that is smoother from one line to the next, each time with other random shifts. That changes the given tables of Seebeck coefficients and conductivities by 5% or less, with a coefficient's size taken as at least 86 μV/K and at most 500. Any that it changes by over 5%, or doesn't give, is null, as is an axis's coefficient wherever its conductivity is. So is any mass or power factor that rests on one, or itself changes by over 10%, or whose best doping isn't settled.", "The undoped values hang on the gap, and the coefficient above all on the assumption that electrons and holes have the same relaxation time. At 900 K they hold only for a perfect crystal, since a real one's defects can outnumber so few carriers. At 300 and 600 K so few carriers cross the gap that they aren't given.", "A Seebeck coefficient is also null where the Fermi level would lie over 0.5 eV beyond the gap, which wasn't calculated."]}, "run_times": {"this_property": ["r²SCAN+SOC single point with band energies, 3 runs (12 atoms, 72 k-points): from 32 s (bands at 14 k-points) to 56 s (bands at 24 k-points) on 16 vCPUs (Intel Xeon), summing to 2.2 min.", "r²SCAN+SOC single point with band energies (12 atoms, 72 k-points, bands at 95 k-points): 8.3 min on 4 vCPUs (Intel Xeon).", "BoltzTraP2, band interpolation and Boltzmann transport, 3 runs (12 atoms, 36 bands): from 41 s (82 irreducible k-points) to 93 s (138 irreducible k-points) on 4 vCPUs (Intel Xeon), summing to 3.5 min.", "Together these used 82 vCPU-minutes."]}}